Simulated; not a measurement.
{"formula": "NaGaH3", "space_group": "P2_1/c", "property": "Bader charges", "method": {"name": "r²SCAN, with Bader's analysis of the density", "program": "our DFT code", "known_error": "In our tests on over 100 crystals, our DFT code's and VASP's mean charges of an element differed by 0.01 e in the median, and by about 0.3 e at most, in perchlorates, where our DFT code's match a calculation with all the electrons."}, "notes": ["A Bader charge is not an oxidation state: in a salt it's usually smaller, and in an alloy it also counts how the atoms share the space.", "Our own script averages the atoms' charges, and gives any maximum of the density on a bond between two like atoms of a non-metal or metalloid to those atoms.", "The remaining notes are on the crystal's structure and ground state.", "The gap in r²SCAN is typically 20 to 30% too narrow, by our tests."], "values": {"mean_charges_e": {"Na": 0.87, "Ga": 0.66, "H": -0.51}, "mean_basin_volumes_Å3": {"Na": 10.2, "Ga": 19.6, "H": 13.7}}, "structure": {"cell": {"a": 5.919, "b": 4.987, "c": 10.027, "beta": 106.56}, "sites": [["Na", "4e", 0.2054, 0.1375, 0.1738], ["Ga", "4e", 0.3404, 0.636, 0.4264], ["H", "4e", 0.1559, 0.0268, 0.8033], ["H", "4e", 0.1647, 0.7374, 0.0051], ["H", "4e", 0.4322, 0.6295, 0.8462]], "relaxed_in": "r²SCAN", "starting_structure": "a calculated one from the Alexandria database"}, "ground_state": {"method": "r²SCAN", "program": "our DFT code", "energy_above_hull_meV_per_atom": 8, "magnetic_order": "none"}, "run_times": {"this_property": ["Our DFT code, r²SCAN single point with Bader charges (20 atoms, 140 k-points): 10 s on 16 vCPUs (Intel Xeon)."]}}